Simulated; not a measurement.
{"formula": "KGdP4O12", "space_group": "C2/c", "property": "refractive index and optical absorption", "method": {"name": "r²SCAN by independent particles, moved to HSE06's gap, without excitons, local fields, phonons or spin–orbit coupling", "program": "dft", "known_error": "We have no test on magnets, and in our tests on 54 other crystals with direct gaps over 1.2 eV, it missed the refractive index measured below the gap by 3% on average."}, "notes": ["In a magnet one shift for all transitions is crude, and those within an ion's own shell, which colour many such crystals, are missing. r²SCAN misplaces the f levels of Gd, so the transitions from or to them are unreliable.", "The onsets share the error of HSE06's gap. In our tests on 19 crystals other than halides to which it gave over 6 eV, HSE06 missed the measured gap, mostly an edge of absorption, by 0.65 eV on average, and was usually too narrow.", "The remaining notes are on the crystal's structure and ground state.", "The gap in r²SCAN is typically 20 to 30% too narrow, by our tests.", "r²SCAN can choose the wrong magnetic order, or give one to a crystal that really has none."], "caution": "The crystal's structure or ground state is in some doubt; see the notes after the results.", "structure": {"cell": {"a": 7.847, "b": 12.37, "c": 10.522, "beta": 110.78}, "sites": [["K", "4e", 0, 0.1837, 0.25], ["Gd", "4e", 0, 0.8805, 0.25], ["P", "8f", 0.0422, 0.3285, 0.9991], ["P", "8f", 0.2179, 0.4771, 0.4399], ["O", "8f", 0.0588, 0.2429, 0.5983], ["O", "8f", 0.0688, 0.428, 0.9125], ["O", "8f", 0.0948, 0.3722, 0.4293], ["O", "8f", 0.1491, 0.0126, 0.4184], ["O", "8f", 0.2117, 0.2989, 0.1138], ["O", "8f", 0.2196, 0.0264, 0.6771]], "relaxed_in": "r²SCAN", "starting_structure": "a measured one from the Crystallography Open Database"}, "values": {"refractive_index_at_long_wavelengths": 1.58, "electronic_permittivity": 2.49, "refractive_index_at_589_nm": 1.59, "refractive_index_at_589_nm_by_polarisation": {"along b": 1.58, "at 8° from a": 1.58, "nearly perpendicular to the ab plane": 1.6}, "birefringence_at_long_wavelengths": 0.025, "birefringence_at_589_nm": 0.026, "abbe_number": 94, "onset_of_direct_absorption_at_1_per_μm_eV": 7.51, "onset_above_band_gap_eV": 0.07, "onset_of_direct_absorption_at_10_per_μm_eV": 9.79, "direct_absorption_at_589_nm_per_μm": 0, "efficiency_of_an_ideal_solar_cell_0.5_μm_thick_by_direct_absorption_percent": 0.0}, "ground_state": {"method": "r²SCAN", "program": "dft", "energy_above_hull_meV_per_atom": 0, "magnetic_order": "ferromagnetic", "kind_of_order_is_decided_in_this_method": false}, "notes_on_the_results": {"notes": ["Every transition is moved up by 2.33 eV, which makes the least direct gap 7.44 eV, as in HSE06. That is also its band gap.", "The transition across r²SCAN's least direct gap, at Γ, is forbidden or nearly so: its Kane energy 2|p|²/m is under 0.01 eV. The first transition at that point whose mean Kane energy is 1 eV or more lies 2.12 eV higher.", "Some polarisation reaches 1 per μm at 7.48 eV, and at 7.60 eV all of them do, a spread of 0.13 eV. The first polarisation lies along c and the last along b, 90° apart. In between, the strongest absorption falls back to 1.8 per μm, at 7.59 eV.", "Up to 14 eV, the mean ε₂, smoothed, has a peak of 3.3 at 12.4 eV.", "The remaining notes are on the crystal's structure and ground state.", "The magnetic order is undecided, since the lowest states are too close to rank with confidence."]}, "run_times": {"this_property": ["HSE06 single point with band energies (36 atoms, 12 k-points, bands at 8 k-points, spin-polarised): 1.7 min on 16 vCPUs (AMD EPYC).", "r²SCAN single point with independent-particle optics, 2 runs (36 atoms, 100 k-points, spin-polarised): 2.5 min (1 k-point for the optics, 90 empty bands) and 14 min (128 empty bands) on 16 vCPUs (AMD EPYC).", "Together these used 5.0 vCPU-hours."]}}